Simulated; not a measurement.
{"formula": "FeZrSbO6", "space_group": "P312", "property": "band gap", "method": {"name": "HSE06, without phonons or spin–orbit coupling, but for the values that name the coupling", "program": "dft", "known_error": "In our tests on 44 magnetic insulators of 3d metals, HSE06 missed the measured gap, mostly an edge of absorption, by 0.7 eV on average, and was usually too wide."}, "notes": ["Whether the gap is direct is judged in the zone of the magnetic cell, which is twice as large as the crystal's primitive cell and folds its bands.", "Excitations within a partly filled d shell can absorb light far below this gap.", "That is with the moments along c, and is only an estimate, since a magnet's band edges may be other states in the two methods.", "The remaining notes are on the crystal's structure and ground state.", "r²SCAN+U can choose the wrong magnetic order, or give one to a crystal that really has none."], "structure": {"cell": {"a": 5.119, "c": 4.589}, "sites": [["Fe", "1a", 0, 0, 0], ["Zr", "1d", "1/3", "2/3", 0.5], ["Sb", "1e", "2/3", "1/3", 0], ["O", "6l", 0.3395, 0.011, 0.2357]], "relaxed_in": "r²SCAN+U (U = 2.5 eV on Fe)", "starting_structure": "a calculated one, made by putting other elements into a structure from the Materials Project or the Crystallography Open Database and relaxing it with the learned potential PET-OMat"}, "values": {"band_gap_eV": 3.58, "gap_type": "direct", "least_direct_gap_eV": 3.58, "band_gap_with_spin_orbit_eV": 3.55, "sizes_of_the_largest_moments_within_atomic_spheres_μB": {"Fe": 4.07}}, "ground_state": {"method": "r²SCAN+U", "program": "dft", "energy_above_hull_meV_per_atom": 53, "band_gap_eV": 2.58, "band_gap_with_spin_orbit_eV": 2.55, "magnetic_order": "antiferromagnetic"}, "notes_on_the_results": {"notes": ["The gap with spin–orbit coupling is HSE06's, less the 0.03 eV that the coupling takes from the gap in r²SCAN+U on this structure."]}, "run_times": {"this_property": ["HSE06 single point with band energies (18 atoms, 48 k-points, bands at 6 k-points, spin-polarised): 2.3 min on 16 vCPUs (Intel Xeon)."]}}